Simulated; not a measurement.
{"formula": "MoN2", "space_group": "P6_3/mmc", "property": "point defect", "of": {"defect": "S on N's site"}, "method": {"name": "HSE06 supercell at one k-point, with the atoms held where r²SCAN left them after a search in PBEsol, and corrected for its size", "program": "VASP 6.6.1, with our DFT code for the band gap and the permittivities, and pydefect 0.10.1 for the correction"}, "notes": ["Charges from +3 to −1 were calculated, in a supercell of 72 atoms whose images lie 9.7 Å apart. There, at one mean-value k-point, away from Γ, VASP relaxed twelve defect structures with PBEsol, and then, with r²SCAN, the best at each charge that the defect held. A relaxation stops, often at its first step in the second functional, once it is predicted to gain under 4 meV more in the first or 8 meV in the second, and that gain is counted. One that runs out of steps may have up to 50 meV left. The size correction (after Kumagai and Oba) uses a static permittivity of 13.0 to 17.4 by axis.", "Only the nearest neighbours are listed, so longer bonds may be left out.", "A shallow level's depth isn't the hybrid's own, since the model takes its mass and permittivity from the study in r²SCAN.", "The remaining notes are on the crystal's structure and ground state.", "The gap in r²SCAN is typically 20 to 30% too narrow, by our tests."], "caution": "Some of these results are doubtful; see the notes after them.", "values": {"host_band_gap_eV": 1.58, "stable_charges": [1, 0], "transition_levels": [{"charges": "+1/0", "above_valence_band_eV": 1.52, "below_conduction_band_eV": 0.05, "kind": "shallow donor"}]}, "structure": {"cell": {"a": 2.912, "c": 7.715}, "sites": [["Mo", "2c", "1/3", "2/3", 0.25], ["N", "4e", 0, 0, 0.0893]], "relaxed_in": "r²SCAN", "starting_structure": "a calculated one from the Open Quantum Materials Database"}, "ground_state": {"method": "r²SCAN", "program": "our DFT code", "energy_above_hull_meV_per_atom": 32, "magnetic_order": "none"}, "notes_on_the_results": {"notes": ["VASP then ran HSE06 on two of the defect's structures and on the perfect cell, with the atoms held. Those are the states that were stable in r²SCAN or might become so, and the hybrid hasn't tested any other charge. The valence-band top is the perfect cell's highest level, moved by r²SCAN's step from its k-point to the true top, and the gap of 1.6 eV is HSE06's by our DFT code.", "As the Fermi level rises through the gap, the defect's charge goes from +1 to 0. (+1/0) is shallow: no deeper state of its electron was found, and a hydrogen-like model with a calculated band mass of 0.98 free-electron masses binds it by roughly 0.054 eV. No negative state was found to be stable in the gap.", "Counting from the valence-band top, the study from r²SCAN's energies, in the same gap, has (+1/0) shallow, about 0.054 eV from the conduction-band bottom by a hydrogen-like model.", "At a charge of +1, it has 1 N at 1.54 Å, where N had 1 N at 1.38 Å.", "In HSE06 some of the charge is in a band at a charge of 0, so that state is left out.", "At a charge of −1 the extra electrons spread widely from each of the search's usual starting structures that settled in PBEsol, whose conduction band lies too low. So two distorted starting structures were relaxed again at a k-point where that band lies 0.10 eV higher. None gave a settled structure with those electrons localised in the gap. A DX centre isn't ruled out.", "These further numbers aren't settled. A state at a charge of 0 isn't counted, since some of the charge is in a band. If it is counted, then by HSE06's own states, at +1 and 0, (+1/0) lies 0.10 eV inside the conduction band. The energy of so spread an electron depends on the cell. At its one k-point, the perfect crystal's lowest empty level lies 0.46 eV above the conduction-band bottom, and the electron gains up to 0.19 eV by exchange with itself."], "on_the_method": {"known_error": "Twenty donors' levels were 0.13 eV from measured ones on average, but the eight deeper than 0.1 eV were 0.3 off and the worst 1.2."}}, "run_times": {"this_property": ["Our DFT code, r²SCAN single point (6 atoms, 192 k-points): 5 s on 4 vCPUs (AMD EPYC).", "Our DFT code, HSE06 single point (6 atoms, 324 k-points): 10 s on 16 vCPUs (AMD EPYC).", "Our DFT code, r²SCAN single point with band energies (6 atoms, 400 k-points, bands at 4 k-points): 5 s on 4 vCPUs (AMD EPYC).", "Our DFT code, r²SCAN DFPT Γ-point phonons, permittivity and Born charges with their ground state (6 atoms, 484 k-points, further k-points of its own for the field's response): 13 s on 16 vCPUs (AMD EPYC).", "pydefect, finite-size charge corrections, 12 runs: 2 s each on 4 vCPUs (Intel Xeon), summing to 24 s.", "Its runs, timed or not, include those on the perfect crystal, and the semilocal search for the defect's structures."]}}